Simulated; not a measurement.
{"formula": "Cd4ZnTe5", "space_group": "R3m", "property": "point defect", "of": {"defect": "Al on Zn's site"}, "method": {"name": "HSE06 supercell at one k-point, with the atoms held where r²SCAN+rVV10 left them after a search in PBEsol, and corrected for its size", "program": "VASP 6.6.1, with our DFT code for the band gap and the permittivities, and pydefect 0.10.1 for the correction", "known_error": "Twenty donors' levels were 0.13 eV from measured ones on average, but the eight deeper than 0.1 eV were 0.3 off and the worst 1.2."}, "notes": ["Charges from +1 to −1 were calculated, in a supercell of 70 atoms whose images lie 12.0 Å apart. There, at one mean-value k-point, away from Γ, VASP relaxed eleven defect structures with PBEsol, and then, with r²SCAN+rVV10, the best at each charge that the defect held. A relaxation stops, often at its first step in the second functional, once it is predicted to gain under 4 meV more in the first or 8 meV in the second, and that gain is counted. One that runs out of steps may have up to 50 meV left. The size correction (after Kumagai and Oba) uses a static permittivity of 10.5 to 10.7 by axis.", "Only the nearest neighbours are listed, so longer bonds may be left out.", "A shallow level's depth isn't the hybrid's own, since the model takes its mass and permittivity from the study in r²SCAN.", "The remaining notes are on the crystal's structure and ground state.", "Without spin–orbit coupling, a narrow gap in r²SCAN+rVV10 of a compound of Sb, Te, Hg or Tl can be too wide as well as too narrow.", "With spin–orbit coupling a gap in r²SCAN+rVV10 is usually too narrow, so it needn't be nearer the real one than the gap without."], "values": {"host_band_gap_eV": 1.57, "stable_charges": [1, 0], "transition_levels": [{"charges": "+1/0", "above_valence_band_eV": 1.56, "below_conduction_band_eV": 0.01, "kind": "shallow donor"}]}, "structure": {"cell": {"a": 4.543, "c": 55.94}, "sites": [["Cd", "3a", 0, 0, 0], ["Cd", "3a", 0, 0, 0.1969], ["Cd", "3a", 0, 0, 0.4015], ["Cd", "3a", 0, 0, 0.5985], ["Zn", "3a", 0, 0, 0.7997], ["Te", "3a", 0, 0, 0.1465], ["Te", "3a", 0, 0, 0.3512], ["Te", "3a", 0, 0, 0.5482], ["Te", "3a", 0, 0, 0.7526], ["Te", "3a", 0, 0, 0.9497]], "relaxed_in": "r²SCAN+rVV10", "starting_structure": "a calculated one from the Alexandria database"}, "ground_state": {"method": "r²SCAN+rVV10", "program": "our DFT code", "energy_above_hull_meV_per_atom": 14, "magnetic_order": "none"}, "notes_on_the_results": {"notes": ["VASP then ran HSE06 on two of the defect's structures and on the perfect cell, with the atoms held. Those are the states that were stable in r²SCAN or might become so, and the hybrid hasn't tested any other charge. The valence-band top is the perfect cell's highest level, moved by r²SCAN's step from its k-point to the true top, and the gap of 1.6 eV is HSE06's by our DFT code. These values leave out spin–orbit coupling, which narrows the ground state's gap by 0.26 eV.", "As the Fermi level rises through the gap, the defect's charge goes from +1 to 0. (+1/0) is shallow: no deeper state of its electron was found, and a hydrogen-like model with a calculated band mass of 0.12 free-electron masses binds it by roughly 0.014 eV. No negative state was found to be stable in the gap.", "Counting from the valence-band top, the study from r²SCAN+rVV10's energies, in the same gap, has (+1/0) shallow, about 0.014 eV from the conduction-band bottom by a hydrogen-like model.", "At a charge of +1, it has 4 Te at 2.64 to 2.72 Å, where Zn had 4 Te at 2.64 to 2.73 Å."]}, "run_times": {"this_property": ["Our DFT code, r²SCAN single point, 2 runs (10 atoms): 5 s (25 k-points) and 25 s (128 k-points) on 4 vCPUs.", "Our DFT code, r²SCAN single point with band energies (10 atoms, 25 k-points, bands at 35 k-points): 5 s on 16 vCPUs (AMD EPYC).", "Our DFT code, r²SCAN single point with band energies, 2 runs (10 atoms): 9 s (64 k-points, bands at 4 k-points) and 12 s (25 k-points, bands at 7 k-points) on 4 vCPUs (Intel Xeon 6975P-C).", "Our DFT code, HSE06 single point with band energies (10 atoms, 49 k-points, bands at 1 k-point): 85 s on 16 vCPUs (AMD EPYC).", "Our DFT code, r²SCAN DFPT Γ-point phonons, permittivity and Born charges with their ground state (10 atoms, 100 k-points, 200-point k-mesh for the density and further k-points of its own for the field's response): 9 s on one H100 GPU.", "pydefect, finite-size charge corrections, 19 runs: 2 to 5 s each on 4 vCPUs, summing to 55 s.", "Its runs, timed or not, include those on the perfect crystal, and the semilocal search for the defect's structures."]}}